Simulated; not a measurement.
{"material": "amorphous SiO₂/largely crystalline HfO₂ with an oxide layer of 75% La and 25% Ba", "family": "dipole layers between amorphous silica and largely crystalline hafnia", "design": {"dopant": "La", "codopant": "Ba", "share": 25}, "added_cations_1e14_per_cm2": {"Ba": 1.81, "La": 5.44}, "method": "Learned potentials made this structure. NEP89 quenched the two films, and PET-MAD relaxed them, and then, with every mass set to 25 u, melted the middle of the stack at 5000 K, held it at 3200 K for 4.5 ps, cooled it to 1400 K in 9 ps and then to 100 K, and relaxed it. r²SCAN at 500 eV (PAW, Γ point, dipole correction) then relaxed it for up to 12 steps, towards 0.12 eV/Å. Atoms tagged 0 stayed where the potentials put them, and those tagged 2 moved as one body. The undoped stacks' and crystalline oxides' values were calculated beforehand in the DFT code, with the same PAW files. A threshold shift is the vacuum step of a blank, which is the same stack with a layer of HfO₂, less this stack's.", "check_against_measurements": "This method missed its check: for six elements, differences between mean shifts were 0.32 V off, where 0.25 was allowed and predicting no change gives 0.44. That supports a large change's direction, and not its size. The other quantities are unchecked. No measured shift was compared for Ba.", "limits": "There is no silicon channel, gate metal or fixed charge, and the layer was put at the interface by hand. The potentials have no explicit long-range electrostatics. PET-MAD's energies favour large dipoles more than r²SCAN's do, so it probably exaggerates differences between layers. The slab's free faces can set its gap. The melt's height is fixed by an assumed volume for each oxide, which the added thickness mostly repeats.", "note": "This is one small glass. Its step scatters from glass to glass by 0.6 to 1.2 V, depending on the layer, so only the mean of many is a prediction. A state's shares are as the DFT code divides it among the atoms, and another division would give other shares.", "zero_of_the_shifts": "The blank only adds HfO₂ to HfO₂, which should shift nothing, yet its vacuum step lies 0.26 ± 0.05 V from that of the stack with no layer, for an unknown cause. So the zero of these shifts is unsure by about that much, and those from the blank were mostly more negative than the measured ones.", "threshold_shift_of_all_cells_V": {"mean": -0.888, "standard_error": 0.074, "cells": 128, "mean_from_the_stack_with_no_layer": -0.624}, "r2SCAN": {"vacuum_step_hafnia_less_silica_eV": 0.063, "slab_gap_eV": 3.889, "highest_filled_state_shares": {"Si": 0.0, "O": 0.95, "Hf": 0.05, "Ba": 0.0, "La": 0.0}, "lowest_empty_state_shares": {"Si": 0.17, "O": 0.59, "Hf": 0.01, "Ba": 0.04, "La": 0.2}, "threshold_shift_V": -1.976, "largest_force_left_eV_per_angstrom": 0.065, "dopants": {"Ba": {"effective_coordination_number": 4.64, "oxygen_bond_angstrom": 2.669, "share_of_its_oxygens_on_Si": 0.56, "share_of_its_oxygens_on_Hf": 0.44}, "La": {"effective_coordination_number": 4.78, "oxygen_bond_angstrom": 2.402, "share_of_its_oxygens_on_Si": 0.58, "share_of_its_oxygens_on_Hf": 0.5}}, "Si_O_Si_bridges": 41, "oxygens_on_one_Si": 14, "O_O_bonds": 0}, "structure_from_the_learned_potentials": {"cell_angstrom": [10.5, 10.5, 30.0], "elements": "Si Si O O O O Si Si O Si Si Si O O Si O O O O O Si Si Si O Si Si O O Si Si O Si O O O O O Si Si O O O O O O O O O O O Si O Si O O O Si O O O Si O O O O O O O O Si Si O O O O O O O O Hf Hf O Hf Hf O O Hf O O Hf Hf O O O Hf O O O O O O O Hf O O Hf Hf Hf Hf O O Hf Hf O O O Hf Hf O O O O O O Hf O O Hf Hf O O O O Hf O O Hf O O O Hf O Hf O Ba O La O O La O O La O La O O O Ba O O La La", "tags": "0101000101110111110101010110000011101111000110111011010110100001100110101222221122222221122112121212111111122221122122211121221212122111112211111111111111111111111", "positions_angstrom": [[0.085, 1.847, 6.484], [1.022, 8.186, 9.515], [5.733, 1.923, 9.147], [9.283, 9.631, 13.864], [9.48, 2.924, 5.853], [9.494, 8.159, 6.424], [8.336, 3.964, 6.48], [1.918, 9.667, 14.054], [6.788, 7.422, 6.194], [2.195, 10.48, 11.236], [6.855, 1.617, 10.303], [1.621, 2.798, 10.445], [6.843, 3.628, 5.905], [5.452, 8.74, 12.233], [5.869, 7.557, 11.149], [0.878, 4.88, 13.769], [9.737, 7.42, 15.287], [9.568, 7.062, 12.713], [8.656, 5.58, 6.376], [5.535, 6.109, 11.858], [0.212, 9.227, 6.775], [9.902, 8.147, 13.838], [4.4, 2.756, 8.752], [4.368, 6.042, 14.15], [8.275, 7.118, 6.856], [8.616, 6.891, 9.979], [1.089, 8.299, 13.751], [4.267, 8.167, 5.413], [3.259, 9.254, 6.163], [3.869, 7.798, 8.531], [1.657, 8.867, 6.052], [5.261, 3.991, 6.166], [3.81, 10.489, 11.105], [8.563, 5.391, 10.507], [10.17, 2.613, 13.562], [4.216, 2.88, 5.541], [1.624, 9.02, 10.783], [5.226, 10.308, 11.871], [1.159, 3.286, 13.525], [3.163, 3.238, 9.823], [1.594, 2.156, 5.935], [10.28, 0.24, 6.288], [2.362, 7.375, 8.959], [4.817, 7.783, 9.887], [1.334, 10.499, 15.335], [8.092, 7.309, 8.476], [8.353, 1.683, 9.706], [1.803, 3.309, 11.98], [6.872, 2.588, 11.618], [3.715, 9.208, 7.734], [6.176, 2.4, 13.111], [1.784, 0.188, 12.778], [5.203, 6.975, 6.092], [7.183, 2.271, 14.347], [8.313, 3.641, 8.06], [5.286, 0.961, 13.066], [5.561, 5.314, 13.36], [0.012, 2.103, 8.086], [10.252, 7.314, 10.002], [4.516, 6.73, 7.532], [3.172, 1.799, 6.212], [5.078, 5.465, 5.466], [3.427, 1.845, 7.823], [7.039, 5.293, 14.007], [0.052, 3.337, 10.061], [3.462, 0.288, 5.656], [4.916, 3.97, 7.779], [7.436, 7.719, 10.811], [6.45, 0.158, 10.856], [9.313, 2.744, 8.954], [8.653, 7.701, 16.502], [0.502, 9.185, 8.394], [0.158, 7.734, 18.852], [4.311, 4.276, 22.774], [1.835, 2.521, 24.532], [4.644, 6.026, 24.586], [9.894, 2.518, 24.587], [1.835, 6.023, 24.533], [2.744, 0.682, 18.878], [9.417, 6.034, 19.249], [3.201, 9.523, 23.059], [7.084, 9.524, 24.531], [5.789, 7.772, 24.161], [0.537, 4.268, 24.162], [4.311, 0.774, 22.775], [1.783, 7.773, 22.573], [0.536, 7.769, 24.16], [0.121, 0.64, 18.637], [8.115, 0.751, 18.988], [0.54, 0.769, 24.162], [8.452, 9.522, 23.059], [8.113, 7.789, 19.116], [5.33, 7.835, 18.829], [9.564, 0.77, 22.774], [4.184, 2.553, 19.096], [7.034, 7.769, 22.573], [2.759, 7.918, 18.895], [1.835, 9.521, 24.532], [3.982, 2.616, 17.046], [7.085, 6.024, 24.533], [8.778, 6.178, 17.209], [8.135, 9.561, 20.96], [6.757, 4.275, 20.469], [8.108, 4.255, 18.932], [5.62, 2.585, 20.656], [1.523, 7.742, 20.491], [1.495, 4.25, 20.427], [3.2, 6.025, 23.059], [5.786, 0.772, 24.161], [4.643, 9.522, 24.586], [7.081, 2.521, 24.531], [4.206, 9.585, 19.192], [9.27, 9.518, 19.262], [9.894, 6.02, 24.584], [1.784, 4.272, 22.576], [3.816, 9.651, 17.032], [8.45, 2.519, 23.06], [8.451, 6.02, 23.059], [4.641, 2.525, 24.587], [5.646, 6.015, 20.614], [2.905, 2.493, 20.847], [0.375, 9.528, 20.605], [9.561, 4.268, 22.775], [8.186, 2.538, 20.845], [3.201, 2.524, 23.059], [7.033, 0.771, 22.575], [0.369, 2.477, 20.501], [5.786, 4.273, 24.162], [9.384, 2.464, 19.036], [7.031, 4.274, 22.576], [2.885, 4.313, 18.972], [1.784, 0.774, 22.574], [9.562, 7.771, 22.772], [6.688, 7.79, 20.484], [5.332, 0.819, 18.897], [2.933, 6.086, 20.854], [6.732, 0.826, 20.466], [5.495, 4.285, 18.727], [4.312, 7.774, 22.772], [9.894, 9.52, 24.586], [1.505, 0.77, 20.444], [0.14, 4.317, 18.773], [4.188, 6.057, 19.099], [5.644, 9.553, 20.689], [2.436, 6.387, 12.422], [8.184, 5.957, 20.916], [7.308, 4.278, 16.782], [9.27, 9.13, 17.12], [8.861, 2.662, 16.943], [3.768, 1.148, 15.514], [5.164, 3.689, 13.187], [2.936, 9.536, 20.911], [1.401, 9.372, 17.412], [1.573, 1.171, 10.357], [9.013, 4.888, 12.697], [7.13, 7.878, 16.038], [0.399, 5.996, 20.702], [3.452, 9.288, 14.299], [1.991, 4.593, 16.536], [3.969, 6.123, 17.086], [2.188, 2.704, 14.619], [4.878, 7.805, 15.907], [9.269, 1.068, 15.077]]}, "structure_after_r2SCAN": {"cell_angstrom": [10.5, 10.5, 30.0], "elements": "Si Si O O O O Si Si O Si Si Si O O Si O O O O O Si Si Si O Si Si O O Si Si O Si O O O O O Si Si O O O O O O O O O O O Si O Si O O O Si O O O Si O O O O O O O O Si Si O O O O O O O O Hf Hf O Hf Hf O O Hf O O Hf Hf O O O Hf O O O O O O O Hf O O Hf Hf Hf Hf O O Hf Hf O O O Hf Hf O O O O O O Hf O O Hf Hf O O O O Hf O O Hf O O O Hf O Hf O Ba O La O O La O O La O La O O O Ba O O La La", "tags": "0101000101110111110101010110000011101111000110111011010110100001100110101222221122222221122112121212111111122221122122211121221212122111112211111111111111111111111", "positions_angstrom": [[0.085, 1.847, 6.484], [1.012, 8.168, 9.492], [5.733, 1.923, 9.147], [9.026, 9.804, 13.576], [9.48, 2.924, 5.853], [9.494, 8.159, 6.424], [8.336, 3.964, 6.48], [1.675, 9.759, 13.873], [6.788, 7.422, 6.194], [2.149, 10.532, 11.12], [6.844, 1.634, 10.314], [1.607, 2.826, 10.374], [6.843, 3.628, 5.905], [5.393, 8.776, 12.218], [5.832, 7.599, 11.138], [0.679, 4.977, 13.554], [9.326, 7.523, 14.94], [9.346, 7.231, 12.395], [8.656, 5.58, 6.376], [5.528, 6.141, 11.825], [0.212, 9.227, 6.775], [9.612, 8.315, 13.545], [4.4, 2.756, 8.752], [4.16, 6.104, 14.03], [8.275, 7.118, 6.856], [8.595, 6.917, 10.005], [0.797, 8.43, 13.558], [4.267, 8.167, 5.413], [3.259, 9.254, 6.163], [3.869, 7.798, 8.531], [1.657, 8.867, 6.052], [5.261, 3.991, 6.166], [3.767, 10.502, 11.024], [8.487, 5.404, 10.488], [9.937, 2.742, 13.376], [4.216, 2.88, 5.541], [1.591, 9.043, 10.739], [5.161, 10.335, 11.828], [0.945, 3.362, 13.371], [3.163, 3.272, 9.793], [1.594, 2.156, 5.935], [10.28, 0.24, 6.288], [2.362, 7.375, 8.959], [4.78, 7.814, 9.883], [1.067, 10.603, 15.122], [8.092, 7.309, 8.476], [8.348, 1.705, 9.732], [1.748, 3.285, 11.918], [6.792, 2.628, 11.611], [3.715, 9.208, 7.734], [6.008, 2.464, 13.055], [1.655, 0.31, 12.623], [5.203, 6.975, 6.092], [6.943, 2.382, 14.345], [8.313, 3.641, 8.06], [5.151, 1.015, 13.0], [5.38, 5.369, 13.311], [0.012, 2.103, 8.086], [10.266, 7.259, 9.935], [4.516, 6.73, 7.532], [3.172, 1.799, 6.212], [5.078, 5.465, 5.466], [3.427, 1.845, 7.823], [6.807, 5.34, 14.079], [0.049, 3.387, 9.997], [3.462, 0.288, 5.656], [4.916, 3.97, 7.779], [7.373, 7.777, 10.744], [6.427, 0.178, 10.866], [9.313, 2.744, 8.954], [8.308, 7.905, 16.184], [0.502, 9.185, 8.394], [-0.201, 7.926, 18.577], [3.926, 4.515, 22.51], [1.449, 2.759, 24.267], [4.258, 6.264, 24.321], [9.508, 2.757, 24.322], [1.449, 6.262, 24.268], [2.394, 0.915, 18.601], [9.044, 6.252, 18.964], [2.815, 9.761, 22.794], [6.698, 9.763, 24.266], [5.403, 8.01, 23.896], [0.151, 4.506, 23.897], [3.925, 1.012, 22.51], [1.398, 8.012, 22.309], [0.15, 8.008, 23.896], [-0.233, 0.875, 18.355], [7.75, 0.975, 18.698], [0.154, 1.007, 23.897], [8.066, 9.76, 22.794], [7.753, 8.033, 18.83], [4.974, 8.044, 18.567], [9.178, 1.009, 22.509], [3.848, 2.788, 18.876], [6.648, 8.008, 22.309], [2.408, 8.164, 18.688], [1.449, 9.76, 24.267], [3.769, 2.864, 16.811], [6.7, 6.263, 24.269], [8.386, 6.412, 16.934], [7.785, 9.802, 20.682], [6.4, 4.514, 20.206], [7.762, 4.459, 18.669], [5.261, 2.82, 20.405], [1.127, 7.95, 20.242], [1.115, 4.479, 20.176], [2.814, 6.264, 22.794], [5.4, 1.01, 23.897], [4.257, 9.76, 24.321], [6.696, 2.76, 24.266], [3.864, 9.808, 18.976], [8.897, 9.749, 18.974], [9.508, 6.258, 24.319], [1.398, 4.511, 22.311], [3.513, 9.862, 16.815], [8.065, 2.758, 22.795], [8.065, 6.258, 22.794], [4.255, 2.764, 24.322], [5.268, 6.248, 20.383], [2.536, 2.708, 20.593], [0.017, 9.753, 20.292], [9.176, 4.506, 22.51], [7.817, 2.756, 20.582], [2.815, 2.763, 22.794], [6.648, 1.01, 22.31], [0.005, 2.703, 20.243], [5.4, 4.512, 23.898], [9.041, 2.688, 18.782], [6.645, 4.512, 22.311], [2.532, 4.512, 18.746], [1.398, 1.013, 22.309], [9.176, 8.009, 22.507], [6.336, 8.005, 20.216], [4.982, 1.04, 18.663], [2.539, 6.309, 20.594], [6.387, 1.053, 20.206], [5.132, 4.538, 18.491], [3.926, 8.012, 22.508], [9.508, 9.758, 24.321], [1.153, 1.002, 20.184], [-0.204, 4.548, 18.508], [3.809, 6.274, 18.879], [5.294, 9.768, 20.443], [2.276, 6.561, 12.354], [7.804, 6.203, 20.63], [6.947, 4.375, 16.485], [8.982, 9.322, 16.787], [8.621, 2.85, 16.692], [3.506, 1.294, 15.403], [4.999, 3.751, 13.087], [2.569, 9.803, 20.659], [1.076, 9.582, 17.24], [1.57, 1.204, 10.195], [8.828, 5.031, 12.71], [6.806, 8.199, 15.726], [0.004, 6.217, 20.449], [3.181, 9.281, 14.105], [1.655, 4.726, 16.335], [3.51, 6.353, 16.883], [1.883, 2.8, 14.543], [4.568, 7.982, 15.759], [9.03, 1.156, 14.948]]}, "run_times": ["melt and quench of 2 cells with the learned potential PET-MAD, 64 runs (163 atoms): 2,052 to 6,384 s each on 4 vCPUs (AMD EPYC, Intel Xeon).", "r²SCAN relaxation, 128 runs (163 atoms): 150 to 1,364 s each on 16 vCPUs (AMD EPYC, Intel Xeon).", "HSE06 single point, 4 runs (163 atoms): 572 to 714 s each on 16 vCPUs (AMD EPYC)."]}